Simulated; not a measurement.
{"material": "amorphous SiO₂/largely crystalline HfO₂ with an oxide layer of 75% Al and 25% Te", "family": "dipole layers between amorphous silica and largely crystalline hafnia", "design": {"dopant": "Al", "codopant": "Te", "share": 25}, "added_cations_1e14_per_cm2": {"Al": 5.44, "Te": 1.81}, "method": "Learned potentials made this structure. NEP89 quenched the two films, and PET-MAD relaxed them, and then, with every mass set to 25 u, melted the middle of the stack at 5000 K, held it at 3200 K for 4.5 ps, cooled it to 1400 K in 9 ps and then to 100 K, and relaxed it. r²SCAN at 500 eV (PAW, Γ point, dipole correction) then relaxed it for up to 12 steps, towards 0.12 eV/Å. Atoms tagged 0 stayed where the potentials put them, and those tagged 2 moved as one body. The undoped stacks' and crystalline oxides' values were calculated beforehand in the DFT code, with the same PAW files. A threshold shift is the vacuum step of a blank, which is the same stack with a layer of HfO₂, less this stack's.", "check_against_measurements": "This method missed its check: for six elements, differences between mean shifts were 0.32 V off, where 0.25 was allowed and predicting no change gives 0.44. That supports a large change's direction, and not its size. The other quantities are unchecked. Measured with Al alone, in other stacks: +40 mV for each 10¹⁴/cm² (Suarez-Segovia et al., IEEE Electron Device Letters), and +0.12 V for 0.56 nm of its oxide (Zheng et al., IEEE Transactions on Electron Devices, 2022). No measured shift was compared for Te.", "limits": "There is no silicon channel, gate metal or fixed charge, and the layer was put at the interface by hand. The potentials have no explicit long-range electrostatics. PET-MAD's energies favour large dipoles more than r²SCAN's do, so it probably exaggerates differences between layers. The slab's free faces can set its gap. The melt's height is fixed by an assumed volume for each oxide, which the added thickness mostly repeats.", "note": "This is one small glass. Its step scatters from glass to glass by 0.6 to 1.2 V, depending on the layer, so only the mean of many is a prediction. A state's shares are as the DFT code divides it among the atoms, and another division would give other shares.", "zero_of_the_shifts": "The blank only adds HfO₂ to HfO₂, which should shift nothing, yet its vacuum step lies 0.26 ± 0.05 V from that of the stack with no layer, for an unknown cause. So the zero of these shifts is unsure by about that much, and those from the blank were mostly more negative than the measured ones. This layer's mean shift is negative from the blank and positive from the stack with no layer, so the calculation doesn't show which way it moves a threshold.", "threshold_shift_of_all_cells_V": {"mean": -0.056, "standard_error": 0.079, "cells": 127, "mean_from_the_stack_with_no_layer": 0.21}, "r2SCAN": {"vacuum_step_hafnia_less_silica_eV": -2.139, "slab_gap_eV": 3.382, "highest_filled_state_shares": {"O": 0.83, "Si": 0.03, "Hf": 0.01, "Al": 0.0, "Te": 0.13}, "lowest_empty_state_shares": {"O": 0.42, "Si": 0.0, "Hf": 0.38, "Al": 0.01, "Te": 0.2}, "threshold_shift_V": 1.132, "largest_force_left_eV_per_angstrom": 0.117, "dopants": {"Al": {"effective_coordination_number": 4.01, "oxygen_bond_angstrom": 1.787, "share_of_its_oxygens_on_Si": 0.21, "share_of_its_oxygens_on_Hf": 0.68}, "Te": {"effective_coordination_number": 3.47, "oxygen_bond_angstrom": 1.967, "share_of_its_oxygens_on_Si": 0.12, "share_of_its_oxygens_on_Hf": 0.62}}, "Si_O_Si_bridges": 44, "oxygens_on_one_Si": 8, "O_O_bonds": 0}, "structure_from_the_learned_potentials": {"cell_angstrom": [10.5, 10.5, 28.0], "elements": "O Si O Si O O O O O O Si O Si O O O O Si O Si O O O Si O O Si O O O O Si Si Si O O Si O Si O O O O O O O Si Si Si O Si O Si Si O Si O O O O Si O Si Si O O O O O O Si O O Hf O O Hf Hf Hf Hf O Hf O O Hf O Hf Hf Hf Hf O Hf O O O Hf O O Hf Hf O O O O O O O O O O O Hf Hf O O O O O Hf O Hf Hf O Hf Hf O O O Hf O O O O O O O Hf O O O O O O O Al Te O O O O Al O O O O O O Al O Al O Al Te Al O", "tags": "011100111010010010100100011001100000111000110001110100000111101111111011211212222112122221111221122112222122121211212221211211122221121111121211111111111111111111111", "positions_angstrom": [[3.092, 1.121, 7.437], [10.014, 7.064, 11.881], [5.358, 6.113, 9.577], [5.918, 8.869, 10.71], [2.183, 6.984, 5.646], [3.866, 6.94, 7.687], [1.557, 2.31, 9.28], [10.414, 7.152, 10.321], [2.791, 10.015, 12.03], [9.058, 6.115, 8.355], [3.374, 10.136, 10.491], [5.565, 9.463, 7.279], [1.804, 0.98, 8.403], [0.482, 4.644, 9.571], [3.583, 2.873, 5.623], [0.832, 9.074, 6.285], [8.7, 3.695, 10.358], [8.568, 6.41, 6.845], [2.148, 10.252, 9.426], [7.041, 9.083, 7.841], [3.903, 4.361, 7.92], [8.621, 7.749, 12.297], [1.005, 6.893, 7.958], [4.42, 4.039, 6.406], [9.868, 6.897, 5.956], [6.113, 7.826, 11.943], [5.806, 1.231, 11.052], [9.535, 0.22, 5.277], [8.294, 2.97, 7.906], [2.57, 7.932, 14.869], [4.358, 8.861, 10.233], [8.001, 0.454, 5.809], [0.483, 0.132, 6.011], [3.167, 1.306, 5.832], [6.786, 10.088, 5.071], [8.024, 4.979, 6.222], [3.067, 5.139, 11.474], [7.155, 5.262, 11.65], [8.542, 4.433, 11.803], [7.524, 7.674, 7.087], [7.779, 2.079, 5.631], [0.487, 0.898, 7.458], [6.927, 8.794, 9.427], [6.821, 6.791, 14.215], [7.997, 10.326, 7.338], [5.934, 3.531, 6.613], [3.774, 6.914, 6.042], [7.61, 2.976, 9.413], [1.002, 3.308, 10.401], [0.587, 7.914, 12.725], [7.532, 3.424, 6.554], [4.626, 4.734, 11.628], [3.947, 5.738, 8.793], [5.308, 9.598, 5.682], [4.627, 8.132, 5.331], [0.841, 7.464, 6.434], [4.285, 0.281, 5.265], [7.035, 1.568, 9.987], [4.323, 0.967, 10.327], [9.662, 0.876, 13.583], [9.99, 2.349, 12.978], [4.343, 5.45, 5.578], [0.039, 6.139, 9.061], [5.891, 5.019, 10.658], [6.265, 3.863, 9.584], [2.598, 6.0, 12.728], [2.215, 3.772, 11.381], [2.87, 5.836, 9.999], [6.246, 10.237, 11.506], [1.712, 0.873, 5.2], [7.263, 7.893, 13.118], [8.611, 3.246, 12.9], [3.942, 3.203, 20.922], [4.169, 6.739, 18.846], [1.662, 5.192, 15.477], [9.143, 8.45, 22.876], [9.213, 10.303, 18.64], [10.44, 3.198, 22.505], [2.528, 8.451, 21.404], [5.192, 3.199, 22.506], [6.663, 10.199, 21.114], [6.668, 1.77, 17.383], [7.992, 1.435, 19.112], [9.192, 6.698, 20.919], [9.12, 10.434, 15.27], [9.142, 1.452, 22.876], [10.44, 6.698, 22.504], [10.441, 10.198, 22.505], [7.777, 1.449, 21.401], [6.834, 4.952, 17.668], [9.762, 5.459, 12.152], [1.651, 9.275, 13.662], [5.624, 6.553, 17.064], [9.192, 10.198, 20.919], [3.894, 8.452, 22.88], [6.776, 8.376, 17.514], [7.449, 9.332, 13.951], [3.893, 4.955, 22.881], [2.527, 4.952, 21.405], [1.754, 8.437, 16.871], [8.054, 6.578, 17.352], [1.084, 4.949, 22.927], [3.893, 1.452, 22.879], [9.143, 4.95, 22.877], [1.415, 6.701, 21.116], [3.073, 9.982, 17.174], [9.193, 3.199, 20.918], [6.336, 8.448, 22.925], [4.301, 5.639, 14.968], [6.665, 3.198, 21.116], [2.044, 0.65, 14.29], [5.191, 10.198, 22.506], [9.513, 3.179, 18.748], [8.284, 8.455, 19.254], [6.336, 1.448, 22.927], [4.628, 0.391, 14.311], [1.414, 3.199, 21.117], [1.414, 10.201, 21.116], [7.778, 4.949, 21.401], [5.067, 2.051, 18.564], [2.527, 1.45, 21.405], [9.373, 6.609, 18.84], [2.916, 8.441, 19.284], [7.777, 8.449, 21.401], [4.243, 10.15, 18.819], [2.933, 6.78, 17.259], [6.068, 10.332, 17.856], [3.942, 10.2, 20.921], [5.191, 6.698, 22.505], [6.663, 6.698, 21.114], [3.943, 6.702, 20.921], [5.427, 8.303, 19.034], [5.636, 8.669, 15.752], [1.085, 8.449, 22.929], [0.664, 9.742, 18.193], [2.709, 1.2, 19.206], [1.626, 5.157, 17.629], [0.726, 3.34, 17.01], [2.796, 5.004, 19.351], [1.085, 1.448, 22.929], [8.096, 3.326, 17.356], [6.336, 4.948, 22.927], [3.201, 2.969, 14.871], [0.129, 1.516, 19.142], [2.675, 6.19, 14.43], [3.509, 1.546, 13.346], [5.52, 2.12, 12.344], [5.863, 3.591, 16.393], [0.445, 7.042, 17.663], [3.362, 3.913, 17.33], [1.422, 3.436, 15.308], [8.094, 4.93, 19.313], [0.065, 4.893, 18.958], [7.136, 0.82, 15.619], [8.469, 9.319, 16.945], [5.348, 4.911, 19.022], [0.406, 9.298, 15.389], [6.096, 10.136, 14.8], [0.124, 2.39, 11.455], [4.271, 4.031, 15.825], [9.682, 1.005, 16.864], [4.14, 3.548, 18.996], [1.412, 1.037, 17.736], [5.483, 6.926, 15.304], [0.493, 3.085, 13.97]]}, "structure_after_r2SCAN": {"cell_angstrom": [10.5, 10.5, 28.0], "elements": "O Si O Si O O O O O O Si O Si O O O O Si O Si O O O Si O O Si O O O O Si Si Si O O Si O Si O O O O O O O Si Si Si O Si O Si Si O Si O O O O Si O Si Si O O O O O O Si O O Hf O O Hf Hf Hf Hf O Hf O O Hf O Hf Hf Hf Hf O Hf O O O Hf O O Hf Hf O O O O O O O O O O O Hf Hf O O O O O Hf O Hf Hf O Hf Hf O O O Hf O O O O O O O Hf O O O O O O O Al Te O O O O Al O O O O O O Al O Al O Al Te Al O", "tags": "011100111010010010100100011001100000111000110001110100000111101111111011211212222112122221111221122112222122121211212221211211122221121111121211111111111111111111111", "positions_angstrom": [[3.092, 1.121, 7.437], [10.014, 7.002, 11.855], [5.349, 6.061, 9.611], [5.891, 8.86, 10.672], [2.183, 6.984, 5.646], [3.866, 6.94, 7.687], [1.689, 2.326, 9.258], [10.558, 7.034, 10.347], [2.758, 9.964, 11.903], [9.058, 6.115, 8.355], [3.367, 10.096, 10.393], [5.565, 9.463, 7.279], [1.804, 0.98, 8.403], [0.451, 4.579, 9.434], [3.583, 2.873, 5.623], [0.832, 9.074, 6.285], [8.658, 3.697, 10.344], [8.568, 6.41, 6.845], [2.116, 10.208, 9.366], [7.041, 9.083, 7.841], [3.903, 4.361, 7.92], [8.582, 7.71, 11.956], [1.005, 6.893, 7.958], [4.42, 4.039, 6.406], [9.868, 6.897, 5.956], [6.074, 7.839, 11.928], [5.801, 1.23, 10.936], [9.535, 0.22, 5.277], [8.294, 2.97, 7.906], [2.66, 8.115, 14.655], [4.354, 8.825, 10.148], [8.001, 0.454, 5.809], [0.483, 0.132, 6.011], [3.167, 1.306, 5.832], [6.786, 10.088, 5.071], [8.024, 4.979, 6.222], [3.008, 5.186, 11.407], [7.073, 5.138, 11.714], [8.499, 4.362, 11.818], [7.524, 7.674, 7.087], [7.779, 2.079, 5.631], [0.487, 0.898, 7.458], [6.938, 8.801, 9.429], [7.034, 6.836, 14.108], [7.997, 10.326, 7.338], [5.934, 3.531, 6.613], [3.774, 6.914, 6.042], [7.598, 2.945, 9.393], [1.013, 3.319, 10.308], [0.457, 7.889, 12.809], [7.532, 3.424, 6.554], [4.533, 4.675, 11.595], [3.947, 5.738, 8.793], [5.308, 9.598, 5.682], [4.627, 8.132, 5.331], [0.841, 7.464, 6.434], [4.285, 0.281, 5.265], [7.055, 1.497, 9.892], [4.313, 0.935, 10.238], [9.936, 0.707, 13.265], [10.069, 2.264, 12.795], [4.343, 5.45, 5.578], [0.052, 6.108, 9.025], [5.839, 4.921, 10.677], [6.225, 3.787, 9.586], [2.597, 6.186, 12.563], [2.089, 3.864, 11.396], [2.82, 5.838, 9.929], [6.166, 10.238, 11.492], [1.712, 0.873, 5.2], [7.36, 7.91, 12.949], [8.647, 3.1, 12.836], [4.211, 3.381, 20.564], [4.401, 6.886, 18.491], [1.767, 5.317, 15.211], [9.412, 8.627, 22.518], [9.404, 10.488, 18.314], [10.709, 3.376, 22.146], [2.797, 8.629, 21.045], [5.461, 3.377, 22.148], [6.932, 10.377, 20.756], [6.95, 1.933, 16.966], [8.232, 1.649, 18.814], [9.461, 6.876, 20.56], [9.239, 10.514, 15.041], [9.412, 1.629, 22.518], [10.708, 6.876, 22.146], [10.71, 10.376, 22.147], [8.046, 1.627, 21.042], [7.049, 5.094, 17.311], [9.688, 5.419, 12.193], [1.578, 9.403, 13.482], [5.802, 6.706, 16.776], [9.461, 10.375, 20.561], [4.163, 8.63, 22.521], [6.991, 8.507, 17.165], [7.612, 9.377, 13.704], [4.162, 5.133, 22.522], [2.796, 5.13, 21.046], [2.002, 8.595, 16.672], [8.248, 6.726, 17.005], [1.353, 5.127, 22.568], [4.162, 1.63, 22.521], [9.412, 5.128, 22.519], [1.684, 6.879, 20.757], [3.293, 10.253, 16.923], [9.462, 3.377, 20.56], [6.605, 8.626, 22.566], [4.408, 5.781, 14.708], [6.934, 3.376, 20.757], [2.176, 0.733, 14.165], [5.46, 10.376, 22.147], [9.759, 3.316, 18.343], [8.486, 8.614, 18.926], [6.604, 1.626, 22.569], [4.747, 0.596, 14.181], [1.683, 3.377, 20.759], [1.683, 10.379, 20.758], [8.047, 5.127, 21.043], [5.318, 2.115, 18.206], [2.796, 1.628, 21.046], [9.57, 6.774, 18.488], [3.112, 8.589, 18.883], [8.046, 8.627, 21.043], [4.591, 10.394, 18.476], [3.149, 6.888, 16.923], [6.419, 10.488, 17.535], [4.211, 10.378, 20.562], [5.46, 6.876, 22.146], [6.932, 6.876, 20.756], [4.212, 6.88, 20.562], [5.632, 8.499, 18.679], [5.753, 8.812, 15.439], [1.354, 8.627, 22.57], [0.878, 9.945, 17.916], [2.983, 1.466, 18.876], [1.809, 5.304, 17.345], [0.838, 3.51, 16.74], [3.036, 5.182, 19.003], [1.354, 1.626, 22.57], [8.303, 3.51, 16.979], [6.604, 5.126, 22.568], [3.296, 3.128, 14.542], [0.374, 1.675, 18.809], [2.77, 6.383, 14.241], [3.565, 1.621, 13.17], [5.585, 2.206, 12.167], [6.028, 3.71, 16.049], [0.674, 7.201, 17.375], [3.519, 3.963, 17.013], [1.512, 3.574, 15.036], [8.298, 5.103, 18.95], [0.265, 5.065, 18.662], [7.291, 0.932, 15.227], [8.719, 9.359, 16.634], [5.56, 5.01, 18.65], [0.555, 9.479, 15.291], [6.224, 10.255, 14.433], [0.12, 2.345, 11.268], [4.419, 4.138, 15.503], [9.605, 1.204, 16.598], [4.376, 3.637, 18.633], [1.718, 1.169, 17.46], [5.591, 7.059, 15.037], [0.527, 3.017, 13.82]]}, "run_times": ["melt and quench of 2 cells with the learned potential PET-MAD, 64 runs (165 atoms): 1,908 to 4,987 s each on 4 vCPUs (AMD EPYC, Intel Xeon).", "r²SCAN relaxation, 128 runs (165 atoms): 108 to 736 s each on 16 vCPUs (AMD EPYC, Intel Xeon).", "HSE06 single point, 4 runs (165 atoms): 373 to 729 s each on 16 vCPUs (AMD EPYC, Intel Xeon)."]}